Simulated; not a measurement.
{"formula": "CuMg2F6", "space_group": "Cmce", "property": "refractive index and optical absorption", "method": {"name": "r²SCAN by independent particles, moved to HSE06's gap, without excitons, local fields, phonons or spin–orbit coupling", "program": "dft", "known_error": "We have no test on magnets, and in our tests on 54 other crystals with direct gaps over 1.2 eV, it missed the refractive index measured below the gap by 3% on average."}, "notes": ["The onsets share the error of HSE06's gap. In our tests on 44 magnetic insulators of 3d metals, HSE06 missed the measured gap, mostly an edge of absorption, by 0.7 eV on average, and was usually too wide.", "The remaining notes are on the crystal's structure and ground state.", "r²SCAN can choose the wrong magnetic order, or give one to a crystal that really has none."], "caution": "Some of these results are doubtful; see the notes after them.", "values": {"refractive_index_at_long_wavelengths": 1.44, "electronic_permittivity": 2.06, "refractive_index_at_589_nm": 1.44, "refractive_index_at_589_nm_by_polarisation": {"along a": 1.46, "along b": 1.43, "along c": 1.44}, "birefringence_at_long_wavelengths": 0.026, "birefringence_at_589_nm": 0.028, "abbe_number": 99, "onset_of_direct_absorption_at_1_per_μm_eV": 7.35, "onset_above_band_gap_eV": 1.88, "onset_of_direct_absorption_at_10_per_μm_eV": 7.76, "direct_absorption_at_589_nm_per_μm": 0, "efficiency_of_an_ideal_solar_cell_0.5_μm_thick_by_direct_absorption_percent": 0.0}, "structure": {"cell": {"a": 14.856, "b": 5.274, "c": 4.889}, "sites": [["Cu", "4a", 0, 0, 0], ["Mg", "8d", 0.3332, 0, 0], ["F", "8e", 0.25, 0.1637, 0.25], ["F", "16g", 0.0889, 0.16, 0.7806]], "relaxed_in": "r²SCAN", "starting_structure": "a guess, made by putting other elements into another crystal's structure, and relaxing or resizing it with learned potentials"}, "ground_state": {"method": "r²SCAN", "program": "dft", "energy_above_hull_meV_per_atom": 86, "magnetic_order": "ferromagnetic", "kind_of_order_is_decided_in_this_method": false}, "notes_on_the_results": {"notes": ["Every transition is moved up by 3.33 eV, which makes the least direct gap 5.48 eV, as in HSE06. That is also its band gap, to within 0.02 eV.", "The transition across r²SCAN's least direct gap, at Γ, is forbidden or nearly so: its Kane energy 2|p|²/m is under 0.01 eV. The first transition at that point whose mean Kane energy is 1 eV or more lies 3.03 eV higher.", "Direct absorption that is under 1 per μm, but can still matter in a thick piece, begins at the least direct gap of 5.48 eV.", "Some polarisation reaches 1 per μm at 5.54 eV, but from 6.20 to 6.75 eV none does, and only at 7.40 eV do they all. By axis, it is first reached at 5.54 eV along a, 6.15 eV along b and 7.40 eV along c. In between, the strongest absorption falls back to 0.00 per μm, at 5.78 eV.", "Up to 12 eV, the mean ε₂, smoothed by 0.1 eV, has peaks of 1.0 at 8.0 eV, 0.66 at 8.6 eV and 0.50 at 10.5 eV.", "The shift exceeds the gap that it corrects, so the strength of the absorption near the edge is uncertain. Where that absorption is strong, the index is uncertain too, even at long wavelengths. In a magnet one shift for all transitions is crude, and those within an ion's own shell, which colour many such crystals, are missing.", "A weaker band lies below the main absorption, and the onset at 1 per μm may be either's.", "The remaining notes are on the crystal's structure and ground state.", "Another structure of this formula, one from Alexandria in space group P4_2/mnm, lies 60 meV per atom below the crystal.", "The magnetic order is undecided, since the lowest states are too close to rank with confidence.", "The gap depends on the order: in r²SCAN and on the same k-points, another state, with opposed spins and no net moment, has a gap that is 0.05 eV wider.", "Without a U, the gap in r²SCAN of a compound with moments on an open d shell can be several times too narrow."]}, "run_times": {"this_property": ["HSE06 single point with band energies (18 atoms, 36 k-points, bands at 6 k-points, spin-polarised): 28 s on 16 vCPUs (AMD EPYC).", "r²SCAN single point with independent-particle optics (18 atoms, 192 k-points, 96-point k-mesh for the optics, 128 bands, k·p interpolation between the k-points, spin-polarised): 42 s on 16 vCPUs (AMD EPYC).", "r²SCAN single point with independent-particle optics (18 atoms, 192 k-points, 1 k-point for the optics, 25 empty bands, spin-polarised): 28 s on 16 vCPUs (AMD EPYC).", "Together these used 26 vCPU-minutes."]}}